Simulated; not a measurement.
{"formula": "BiMnO3", "space_group": "C2/c", "property": "surface energy and work function", "of": {"face": "(1 1 0)", "terminations": ["Mn, with O at 0.59 Å beneath it as cut", "O, with Bi at 0.15 Å, O at 0.32 Å and O at 0.44 Å beneath it as cut"]}, "method": {"name": "r²SCAN on a slab", "program": "dft", "known_error": "In our r²SCAN tests on four faces of Fe and Ni, work functions were 0.25 to 1.0 eV too low, and Fe's mean surface energy matched measurement; other magnets' are untested."}, "notes": ["The slab was started in the crystal's magnetic order, and no other was tried at the face.", "The surface stress is rough: in our test on one face of a metal, it went from 0.8 to 1.9 N/m with the mesh and the thickness.", "The moments are sizes, for each element's outermost atoms, however deep those lie. Each is within a sphere whose radius is about 0.4 of its atom's shortest bond, so a change in that bond at the face changes the value by that alone.", "The cut breaks 9.7 Mn–O (1.93 to 2.06 Å) bonds per nm², besides 11.6 Bi–O (2.70 to 2.98 Å) contacts, for the two new faces together.", "The slab's two sides differ, so its energy and stress are their means, and any pair of numbers is in the order of the terminations.", "The slab's atoms weren't shaken in DFT, so any distortion that orders the orbitals at the face may have been missed. In our tests with a U on six faces whose ions have a choice of orbitals, shaking lowered two surface energies, by 12 and 23%.", "The slab is bare and stoichiometric. A learned potential (PET-OMat) chose its cut and starting positions, from which r²SCAN relaxed it, with its middle held. A reconstruction may have been missed, and no other thickness was tried.", "The values leave out spin–orbit coupling.", "The remaining notes are on the crystal's structure and ground state.", "Without a U, r²SCAN can turn an insulating oxide or halide with moments into a metal.", "r²SCAN can give a metal moments that are too large, or that the real one lacks, and can choose the wrong order."], "caution": "Some of these results are doubtful; see the notes after them.", "values": {"mean_surface_energy_J_per_m2": 0.9, "work_function_eV": [2.99, 4.81], "mean_tensile_surface_stress_averaged_over_directions_N_per_m": 0.5, "outer_atoms_move_out_from_slab_middle_A": [{"Mn": -0.19}, {"O": -0.23}], "moment_within_spheres_of_topmost_atoms_μB": [{"Mn": 3.67}, {"Mn": 3.02}], "their_moment_within_spheres_in_the_crystal_μB": [{"Mn": 3.02}, {"Mn": 3.81}]}, "structure": {"cell": {"a": 9.59, "b": 5.534, "c": 9.67, "beta": 108.15}, "sites": [["Bi", "8f", 0.134, 0.2092, 0.6274], ["Mn", "4c", 0.25, 0.25, 0], ["Mn", "4e", 0, 0.243, 0.25], ["O", "8f", 0.0908, 0.1916, 0.0831], ["O", "8f", 0.1589, 0.4663, 0.3804], ["O", "8f", 0.1499, 0.0375, 0.8422]], "relaxed_in": "r²SCAN", "starting_structure": "a calculated one from the Materials Project", "slab": {"atoms": 60, "thickness_A": 14.2, "surface_cell": {"a": 5.54, "b": 9.67, "gamma": 74.3}}}, "ground_state": {"method": "r²SCAN", "program": "dft", "energy_above_hull_meV_per_atom": 34, "magnetic_order": "ferromagnetic", "kind_of_order_is_decided_in_this_method": false}, "notes_on_the_results": {"notes": ["In r²SCAN+U (U = 1.7 eV on Mn) the crystal has a gap of 0.31 eV. Here it's relaxed and cut without the U, which our slabs keep only for closed shells, or for magnets with a clear gap. The slab's d or f electrons may still have settled in other orbitals than the crystal's, which isn't checked directly.", "The remaining notes are on the crystal's structure and ground state.", "A state with opposed spins, which keeps the starting structure's unequal bonds, lies a little higher, and the real crystal may be in it."]}, "run_times": {"this_property": ["The learned potential PET-OMat, first guess at the structure, which DFT may not use (20 atoms): 11 s on 4 vCPUs (AMD EPYC).", "The learned potential PET-OMat, screening and relaxations of candidate slabs, 3 runs (at most 96 atoms): from 2.0 min (1 face) to 11 min (15 faces) on 16 vCPUs (AMD EPYC), summing to 17 min.", "r²SCAN relaxation in a fixed cell, 5 runs (spin-polarised, cell with vacuum): from 4.6 min (60 atoms, 28 k-points, 9 steps) to 13 min (80 atoms, 28 k-points, 10 steps) on 16 vCPUs (AMD EPYC), summing to 37 min.", "r²SCAN single point, 10 runs (spin-polarised): from 2.0 min (20 atoms, 800 k-points) to 11 min (40 atoms, 480 k-points) on 16 vCPUs, summing to 54 min.", "r²SCAN single point with band energies (40 atoms, 100 k-points, bands at 38 k-points, spin-polarised, cell with vacuum): 4.8 min on 16 vCPUs (AMD EPYC).", "Together these used 30 vCPU-hours.", "These runs were for 5 cuts of its faces together."]}}